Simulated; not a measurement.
{"formula": "TaPt2Se3", "space_group": "P2_1/m", "property": "relaxed structure and formation energy", "method": {"name": "r²SCAN+rVV10", "program": "our DFT code", "known_error": "On layered crystals in our tests, it missed measured formation enthalpies by 0.08 eV per atom and volumes by 1.9% on average. Its competing phases and elements may have used any of our builds. Put on one zero, their energies agreed within 0.13 meV per atom in nine of ten, but about one magnetic run in fifty ended in another state."}, "notes": ["The values with spin–orbit coupling rest on a further run, with no atom moved. All the others leave it out. In our tests on six compounds, our DFT code and VASP differed by 0.01 eV per atom on average in the coupling's effect on the formation energy.", "The hull is built from a list of measured and predicted phases of these elements, in the same method. Most of those were relaxed by a learned potential and then loosely by DFT, which in a few left the potential's cell as it was.", "In our tests the cohesive energies of 22 transition metals missed by 0.4 eV per atom on average, and a compound carries its elements' errors in proportion.", "The states at the Fermi level are averaged over about 0.1 eV.", "A label such as Pt1 counts that element's sites, in the structure's order.", "The formation energy is relative to fcc Pt, bcc Ta and trigonal Se.", "Our list of phases has no other structure of this formula, so none was compared."], "caution": "Some of these results are doubtful; see the notes after them.", "structure": {"cell": {"a": 7.317, "b": 3.587, "c": 10.659, "beta": 112.94}, "sites": [["Pt", "2e", 0.0655, 0.25, 0.4332], ["Pt", "2e", 0.4982, 0.25, 0.0924], ["Ta", "2e", 0.2674, 0.25, 0.7031], ["Se", "2e", 0.6416, 0.25, 0.8135], ["Se", "2e", 0.6714, 0.25, 0.4747], ["Se", "2e", 0.879, 0.25, 0.1752]], "relaxed_in": "r²SCAN+rVV10", "before_relaxation": {"source": "a guess, made by putting other elements into a structure that a learned potential had relaxed, and scaling its cell", "space_group": "P2_1/m", "cell": {"a": 7.58, "b": 3.701, "c": 10.291, "beta": 107.41}, "sites": [["Pt", "2e", 0.0502, 0.25, 0.4332], ["Pt", "2e", 0.5937, 0.25, 0.09], ["Ta", "2e", 0.2199, 0.25, 0.7044], ["Se", "2e", 0.5703, 0.25, 0.8424], ["Se", "2e", 0.7231, 0.25, 0.4874], ["Se", "2e", 0.9399, 0.25, 0.1781]]}}, "values": {"formation_energy_eV_per_atom": -0.481, "energy_above_hull_meV_per_atom": 236, "cohesive_energy_eV_per_atom": 5.26, "band_gap_eV": 0.0, "states_at_fermi_level_per_eV_per_atom": 0.35, "unenhanced_sommerfeld_coefficient_mJ_per_K2_per_mol_of_atoms": 0.82, "density_g_per_cm3": 10.42, "volume_Å3_per_atom": 21.47, "magnetic_order": "none", "formation_energy_with_spin_orbit_eV_per_atom": -0.463, "band_gap_with_spin_orbit_eV": 0.0, "states_at_fermi_level_with_spin_orbit_per_eV_per_atom": 0.37, "dimensions_of_bonding": 2, "is_polar": false, "nearest_neighbours_Å": {"Pt–Se": 2.46, "Ta–Se": 2.52}, "neighbours": {"Pt1": "3 Se (2 at 2.53 and 1 at 2.55 Å), 3 Ta (1 at 2.67 and 2 at 2.92 Å) and 2 Pt at 2.69 Å [1 more Se at 3.08 Å]", "Pt2": "3 Se (2 at 2.46 and 1 at 2.57 Å), 2 Pt at 2.67 Å and 2 Ta at 2.83 Å", "Ta": "5 Se (1 at 2.52, 2 at 2.67 and 2 at 2.77 Å), 5 Pt (1 at 2.67, 2 at 2.83 and 2 at 2.92 Å) and 2 Ta at 3.59 Å", "Se1": "2 Pt at 2.46 Å and 1 Ta at 2.52 Å", "Se2": "2 Pt at 2.53 Å and 2 Ta at 2.77 Å", "Se3": "2 Pt at 2.55 and 2.57 Å and 2 Ta at 2.67 Å"}, "lowest_mixture_of_other_formulas": [{"formula": "Ta2Pt3Se8", "space_group": "Pbam", "share_of_atoms": 0.774, "formation_energy_eV_per_atom": -0.715, "structure_is_from": "the Materials Project"}, {"formula": "TaPt3", "space_group": "P2_1/m", "share_of_atoms": 0.191, "formation_energy_eV_per_atom": -0.774, "structure_is_from": "the Materials Project"}, {"formula": "PtSe2", "space_group": "P-3m1", "share_of_atoms": 0.036, "formation_energy_eV_per_atom": -0.443, "structure_is_from": "the Materials Project"}], "energy_above_that_mixture_meV_per_atom": 236}, "notes_on_the_results": {"notes": ["DFT reaches this structure both by itself and after a learned potential has taken the relaxation's first steps. No distortion of lower symmetry was looked for, except any that an order of spins or orbitals brings, so the crystal may be unstable against one.", "The crystal's relaxation moved far from the starting structure.", "Through its 3 Se, Pt1 shares an edge with 1 Ta, and corners with 3 Pt (Pt–Se–Pt 90 to 115°) and 4 Ta. Through its 3 Se, Pt2 shares edges with 2 Ta, and corners with 3 Pt (Pt–Se–Pt 93 to 115°). Through its 5 Se, Ta shares edges with 3 Pt and 2 Ta, and corners with 4 Pt.", "The strongest bonds, judged by their lengths, form layers, and the shortest contact between those is Se–Se at 3.29 Å.", "No lower state came from starting with parallel spins."]}, "run_times": {"relaxation_and_ground_state": ["The learned potential PET-MAD, first guess at the structure, which DFT may not use (12 atoms): 14 s on 4 vCPUs (AMD EPYC).", "Our DFT code, r²SCAN+rVV10 single point, 3 runs (12 atoms): from 9 s (120 k-points, light settings) to 11 s (36 k-points, spin-polarised) on 4 vCPUs (AMD EPYC), summing to 31 s.", "Our DFT code, r²SCAN+rVV10 single point, 2 runs (12 atoms, 120 k-points, spin-polarised, light settings): 6 to 11 s each on 16 vCPUs (AMD EPYC).", "Our DFT code, r²SCAN+rVV10 relaxation, 6 runs (12 atoms): from 9 s (60 k-points, 4 steps) to 38 s (140 k-points, 14 steps) on 16 vCPUs, summing to 2.1 min.", "Our DFT code, r²SCAN+rVV10 single point with band energies (12 atoms, 168 k-points, bands at 255 k-points): 17 s on 16 vCPUs (Intel Xeon).", "Our DFT code, r²SCAN+rVV10 single point with density of states (12 atoms, 80 k-points, 640-point k-mesh for the density of states): 13 s on 16 vCPUs (AMD EPYC).", "Our DFT code, r²SCAN+rVV10+SOC single point with density of states (12 atoms, 80 k-points, 640-point k-mesh for the density of states): 67 s on 16 vCPUs (AMD EPYC).", "Together these used 66 vCPU-minutes."]}}